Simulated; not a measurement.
{"formula": "VCrRh", "space_group": "P4/nmm", "property": "magnetic ground state among collinear orders", "method": {"name": "r²SCAN", "program": "dft", "known_error": "On metals of V to Ni other than oxides and halides in our tests, it told rightly whether a magnet has a net moment or is an antiferromagnet in 82 of 96, made strong magnets' net moments 14% too large on average, and gave moments to 13 of 22 that have no magnetic order. Its competing phases and elements may have used any of our builds. Put on one zero, their energies agreed within 0.13 meV per atom in nine of ten, but about one magnetic run in fifty ended in another state."}, "notes": ["The moments are spins alone, and a site's is that within a sphere whose radius is about 0.4 of its atom's shortest bond.", "r²SCAN puts the magnetic metals Cr, Fe and Co too low in energy beside many of their compounds, so one that has been made can seem unstable, most of all where that element is among its competing phases.", "Plain r²SCAN's moments in the antiferromagnetic metals that we tested were about right where the measured ones are large, but 1 to 2 μB too high where those are about 2 μB or less. Plain r²SCAN also gives moments, small or large, to many metals that have no magnetic order."], "caution": "Some of these results are doubtful; see the notes after them.", "values": {"magnetic_order": "antiferromagnetic", "kind_of_order_is_decided_in_this_method": true, "net_moment_μB_per_formula_unit": 0.0, "site_moments_μB": {"V": [0.92, -0.92], "Cr": [2.02, -2.02]}, "list_of_orders": [{"order": "the ground state's order (spins opposed in all of the Cr–Cr pairs at 2.45 Å and none of the V–V pairs at 5.26 Å)", "energy_meV_per_magnetic_atom": -48}, {"order": "spins opposed in all of the Cr–Cr pairs at 2.45 Å and all of the V–V pairs at 5.26 Å (0.7 μB on V)", "energy_meV_per_magnetic_atom": -44}, {"order": "parallel spins (no moment on V and no moment on Cr)", "energy_meV_per_magnetic_atom": 0}]}, "structure": {"origin_choice": 2, "cell": {"a": 2.937, "c": 9.267}, "sites": [["V", "2c", 0.25, 0.25, 0.242], ["Cr", "2c", 0.25, 0.25, 0.923], ["Rh", "2c", 0.25, 0.25, 0.6092]], "relaxed_in": "r²SCAN", "starting_structure": "a calculated one from the Alexandria database"}, "ground_state": {"method": "r²SCAN", "program": "dft", "energy_above_hull_meV_per_atom": 100}, "notes_on_the_results": {"notes": ["By their coarse meshes of k-points, the list's energies can be several meV off.", "Spins are opposed in all of the Cr–Cr pairs at 2.52 Å and in all of the Cr–V pairs at 2.58 Å.", "This is the lowest state found from 15 collinear starts. The list's distances and energies, per V or Cr atom, are from rougher runs with fewer k-points, on the structure relaxed from parallel spins. With the two compared states relaxed and with the full k-points, this state lies 69 meV per V or Cr atom below the state without moments."]}}